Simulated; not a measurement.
{"formula": "ScMnAl5", "space_group": "P4/mmm", "property": "magnetocrystalline anisotropy and orbital moments", "method": {"name": "r²SCAN with spin–orbit coupling, in the projected form, by second variation, summed by tetrahedra", "program": "dft", "known_error": "On 20 ferromagnetic metals in our tests, given their measured structures and orders, it had the measured easy direction for 16 and the anisotropy constant within a factor of two for 10, but another order can reverse its sign. r²SCAN has no unique form for spins that can tilt. On 60 random magnets with small cells, in the DFT code but with smearing, older PAW data and coarser k-meshes, the spin–orbit part in its multicollinear form, which we trust less, differed from the projected form's by a median of 21%, and had the other sign for 6. In the projected form, second variation came within 10% of self-consistent runs for 56 of the 58 of those that had both."}, "notes": ["In the calculated order, spins are opposed in all of the Mn–Mn pairs at 4.21 Å and in none at 5.95 Å. The real crystal's pattern can be another.", "The anisotropy is for 0 K, and includes the dipolar energy. We haven't tested the orbital moments against measurements.", "The remaining notes are on the crystal's structure and ground state.", "r²SCAN can give a metal moments that are too large, or that the real one lacks, and can choose the wrong order."], "caution": "The crystal's structure or ground state is in some doubt; see the notes after the results.", "structure": {"cell": {"a": 4.209, "c": 6.683}, "sites": [["Sc", "1a", 0, 0, 0], ["Mn", "1b", 0, 0, 0.5], ["Al", "1c", 0.5, 0.5, 0], ["Al", "4i", 0, 0.5, 0.2989]], "relaxed_in": "r²SCAN", "starting_structure": "a calculated one from the Alexandria database"}, "values": {"anisotropy_constant_MJ_per_m3": 0.16, "anisotropy_energy_meV_per_magnetic_atom": 0.12, "easy_axis": "c", "direction_is_clear_of_the_k_point_error": true, "orbital_moments_μB": {"spins along c": {"Sc": -0.005, "Mn": 0.023}, "spins along a": {"Sc": -0.001, "Mn": 0.018}}}, "ground_state": {"method": "r²SCAN", "program": "dft", "energy_above_hull_meV_per_atom": 64, "magnetic_order": "antiferromagnetic"}, "notes_on_the_results": {"notes": ["Spin–orbit coupling is added to the collinear state by second variation. In r²SCAN the spin moments within atomic spheres are Sc ±0.21, Mn ±2.56 μB.", "The easy axis is c. Spins at right angles to it, along a, cost 0.122 meV per magnetic atom more, so K = 0.165 MJ/m³, to within about 0.003 from the k-points and how they are summed.", "In meV per magnetic atom, the energy along a less that along c is made of +0.106 from spin–orbit coupling in second variation with smearing, +0.001 from removing the smearing and +0.015 from the dipolar fields between the atoms (without a sample's shape). Half the change in each element's spin–orbit energy is Sc −0.006, Mn +0.108, Al +0.002. That splits what two elements cause together equally between them, and would add up to the first part if second order were exact.", "Orbital moments are means over a site's atoms, projected on orthogonalised (Löwdin) atomic orbitals, in second variation, and positive where parallel to the atom's spin.", "The dipolar part is summed over the spin density of the run without spin–orbit coupling. It leaves out each atom's field on itself, taking an atom to be all the points that lie nearest to it. With touching spheres as the atoms, it would be +0.017 meV per magnetic atom, in place of +0.015.", "In its projected form, r²SCAN sees the spin density only along the direction that is being tested, so a tilt of the spins away from that direction has no exchange field.", "The finest k-mesh has 1,728 points. The directions' energies are summed on it by tetrahedra, which have no smearing but converge more slowly with the k-mesh. The density, the spin and orbital moments and the elements' shares have a Gaussian smearing of 0.1 eV. The PAW data and the cutoff, of 528 eV, are the defaults of the DFT code.", "The remaining notes are on the crystal's structure and ground state.", "Against the structure on which the magnetic orders were first compared, the lowest one's relaxation strains the crystal by up to 1.1%."]}, "run_times": {"this_property": ["r²SCAN single point (14 atoms, 216 k-points, spin-polarised): 11 s on 4 vCPUs (Intel Xeon).", "NumPy and SciPy, dipolar sum over the spin density: 5 s on 4 vCPUs (Intel Xeon).", "r²SCAN single point with force-theorem magnetic anisotropy, continued from the converged state (14 atoms, 216 k-points, 1,728-point k-mesh for the non-self-consistent bands, spin-polarised): 2.5 min on 4 vCPUs (Intel Xeon).", "Together these used 11 vCPU-minutes."]}}